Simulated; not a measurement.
{"material": "P6₃/mcm Hf₅Ge₃(10-10) on Fm-3m Co₂FeSi(110)", "family": "joints between two conductors", "design": {"substrate": "Co2FeSi", "film": "Hf5Ge3", "fit": 1}, "method": "One abrupt interface between two stoichiometric slabs in vacuum, at 0 K, with the film strained to the substrate. Indices are on the axes of each space group's standard setting. Each crystal was relaxed beforehand in r²SCAN+rVV10 in VASP. The learned potential PET-MAD ranked its faces and endings, and with D3 chose the arrangement, and but for magnetic metals and some other magnets set the film's thinning and inner displacements and each slab's far face, which DFT holds as they are. r²SCAN+rVV10 in our DFT code (PAW, 480 eV, dipole correction) relaxed up to 6 Å on each side of the interface, and the same atoms of each slab alone, for up to three pairs of endings. The values are those of the pair with the highest work of separation less the cost of its two cuts, which is the potential's less what the bare slabs gain in DFT.", "check_against_measurements": {"summary": "The works were compared with published values for 30 pairs. The 6 pairs of solid elements, whose values rest on estimated surface energies, were 0.27 J/m² off (root mean square), but the 24 of a metal on a carbide, nitride or boride, mostly measured as liquid drops and then raised by 28% (the median by which the solid metals' calculated surface energies exceed their liquids' measured surface tensions), were 1.3 J/m² too high on average, and their differences hardly beat predicting none (1.15 against 1.26 J/m²). The work functions of 41 faces, nearly all of elements, were 0.31 eV off, and 0.11 eV too low on average. Works between other compounds, and the distance, are unchecked. About a fifth of the library was added after this comparison: most of its magnets, ordered alloys and semimetals, every crystal of over 24 atoms, and those with Pr, Nd or a noble gas.", "properties": {"work of separation": {"bar": "missed, with an error in a change of 1.18 J/m², against a bar of 0.45 and 1.44 for predicting no change", "least_change_taken_as_resolved": "1.45 J/m²"}, "contact potential": {"bar": "missed, with an error in a change of 0.41 eV, against a bar of 0.30 and 0.82 for predicting no change", "least_change_taken_as_resolved": "0.45 eV"}}}, "warnings": ["r²SCAN often makes a magnetic metal's moments too large, as it may Co₂FeSi's.", "Nothing tests how far the two crystals would react in time, or whether this interface could be grown. Other faces, endings or oxygen contents can give very different values."], "substrate": {"formula": "Co2FeSi", "space_group": "Fm-3m", "lattice_lengths_A": [5.587, 5.587, 5.587], "face": "(110)", "cells_in_the_ending": 1, "outer_planes_before_relaxing": "Co₂FeSi, Co₂FeSi at 2.0 Å", "on_the_relaxed_bare_face": "each element's outermost atom lies at a depth of 0.0 Å for Si, 0.0 Å for Fe and 0.1 Å for Co", "bare_work_function_eV": 4.95}, "film": {"formula": "Hf5Ge3", "space_group": "P6_3/mcm", "lattice_lengths_A": [7.929, 7.929, 5.502], "face": "(10-10)", "cells_in_the_ending": 1, "outer_planes_before_relaxing": "Hf₂, Hf₂ at 0.6 Å, Ge₂ at 0.9 Å, Ge₂ at 2.5 Å", "on_the_relaxed_bare_face": "each element's outermost atom lies at a depth of 0.0 Å for Hf and 0.3 Å for Ge", "note": "The lattice lengths are the unstrained crystal's, and the bare levels the strained film's.", "bare_work_function_eV": 3.72}, "fit": "1 cell of Hf₅Ge₃(10-10) on 2 of Co₂FeSi(110), with [0001] along [001], in 44.1 Å² and 80 atoms; the film is strained by +1.6% and −0.4% in the plane and −0.1% along its normal", "values": {"work_of_separation_J_per_m2": 4.01, "shortest_distance_across_A": 2.52, "contact_potential_eV": -1.23}, "standard_errors": {"work_of_separation_J_per_m2": 0.16, "contact_potential_eV": 0.38, "shortest_distance_across_A": 0.05}, "definitions": {"work_of_separation_J_per_m2": "The energy to part the interface into two relaxed slabs, with the film still strained.", "shortest_distance_across_A": "The shortest distance between an atom of the substrate and one of the film.", "contact_potential_eV": "The film's work function less the substrate's, on the bare faces that join.", "standard_errors": "Rough allowances for tied endings, a field in a slab, charge in r²SCAN's bands or a semimetal's gap on the k-mesh. They aren't statistical, and leave out the method's own error."}, "search": ["the learned potential PET-MAD, with D3's dispersion, relaxed 30 placings of 3 pairs of endings, and has a work of separation of 4.08 J/m² for this one", "Co₂FeSi ends, before relaxing and in one cell of its face, in Co₂FeSi, Co₂FeSi at 2.0 Å", "Hf₅Ge₃ ends, before relaxing and in one cell of its face, in Hf₂, Hf₂ at 0.6 Å, Ge₂ at 0.9 Å, Ge₂ at 2.5 Å", "the potential has no spin, and was given Ni in place of Co and Cr in place of Fe", "in the search, magnetic Co₂FeSi kept its bulk's structure throughout"], "other_endings": ["in the same DFT with Hf₅Ge₃ ending in Ge₂, Hf₂ at 0.4 Å, Hf₂ at 0.9 Å, Hf₂Ge₂ at 2.7 Å, which ranks 0.26 J/m² behind: contact potential −0.47 eV and work of separation 3.69 J/m², with a bare work function of 4.48 eV for Hf₅Ge₃ and Ge–Co nearest across (its joined cell's furthest atom, of Hf, moved 0.48 Å)", "in the same DFT with Hf₅Ge₃ ending in Hf₂Ge₂, Hf₂ at 1.7 Å, Hf₂ at 2.3 Å, Ge₂ at 2.7 Å, which ranks 0.98 J/m² behind: contact potential −1.15 eV and work of separation 3.05 J/m², with a bare work function of 3.80 eV for Hf₅Ge₃ and Ge–Co nearest across (its joined cell's furthest atom, of Si, moved 0.14 Å)", "another pair of endings ties with the first, in this ranking or in the potential's alone, so its values could have come first"], "bonding": "shortest distance across 2.52 Å (Hf–Co, the film's atom first); contacts within 1.17 times their covalent radii and 0.7 Å of both atoms' shortest: Hf–Co 13.6 per nm² at 2.52–2.79 Å, Hf–Fe 9.1 per nm² at 2.71–3.04 Å, Hf–Si 9.1 per nm² at 2.78–3.08 Å", "magnetism": ["bulk Co₂FeSi is ferromagnetic, with 1.5 µB on Co and 3.1 µB on Fe and 6.0 µB for each formula unit, which came lowest from 10 collinear starts in VASP's r²SCAN before it was relaxed, by 186 meV for each magnetic atom; longer and non-collinear orders weren't tried, and the real crystal's may differ", "in our DFT code's spheres, which differ from VASP's, its magnetic atoms nearest the interface have 1.2 to 1.4 µB on Co and 3.0 µB on Fe, against 1.5 µB on Co and 3.2 µB on Fe at the bare face; inside the slab they have 1.5 µB on Co and 3.0 µB on Fe", "with spins started as in the bulk, the joined cell has 67.6 µB, and its parts 69.0"], "moments_of_the_structures_atoms_bohr_magnetons": [1.57, 1.56, 3.11, -0.05, 1.47, 1.47, 3.02, -0.02, 1.46, 1.46, 3.05, -0.02, 1.45, 1.45, 3.05, -0.01, 1.41, 1.41, 2.98, -0.02, 1.2, 1.22, 2.96, -0.01, 1.56, 1.57, 3.11, -0.05, 1.47, 1.47, 3.02, -0.02, 1.46, 1.46, 3.05, -0.02, 1.47, 1.47, 3.05, -0.01, 1.41, 1.41, 3.02, -0.01, 1.36, 1.36, 2.95, -0.01, -0.0, -0.0, -0.0, -0.0, 0.0, 0.0, 0.0, -0.0, 0.0, 0.0, -0.0, -0.0, 0.0, -0.0, 0.0, 0.0, 0.01, 0.01, -0.0, -0.0, 0.01, 0.01, -0.03, -0.03, -0.01, -0.01, 0.02, 0.02, -0.03, -0.11, -0.06, -0.06], "structure": {"cell_A": [[0.0, 5.587, 0.0], [-7.902, 0.0, 0.0], [0.0, 0.0, 38.4]], "symbols": "Co Co Fe Si Co Co Fe Si Co Co Fe Si Co Co Fe Si Co Co Fe Si Co Co Fe Si Co Co Fe Si Co Co Fe Si Co Co Fe Si Co Co Fe Si Co Co Fe Si Co Co Fe Si Hf Hf Ge Ge Hf Hf Hf Hf Ge Ge Ge Ge Hf Hf Hf Hf Hf Hf Ge Ge Hf Hf Hf Hf Ge Ge Ge Ge Hf Hf Hf Hf", "substrate_atoms": 48, "positions_from_the_learned_potential_A": [[-3.95, 4.19, 7.25], [-3.95, 1.4, 7.25], [-1.98, 2.79, 7.25], [-1.98, 0.0, 7.25], [-1.98, 1.4, 9.23], [-1.98, 4.19, 9.23], [-3.95, 0.0, 9.23], [-3.95, 2.79, 9.23], [-3.95, 4.19, 11.2], [-3.95, 1.4, 11.2], [-1.98, 2.79, 11.2], [-1.98, 0.0, 11.2], [-1.98, 1.4, 13.18], [-1.98, 4.19, 13.18], [-3.95, 0.0, 13.18], [-3.95, 2.79, 13.18], [-3.95, 4.19, 15.15], [-3.95, 1.4, 15.15], [-1.98, 2.79, 15.15], [-1.98, 0.0, 15.15], [-1.98, 1.4, 17.13], [-1.98, 4.19, 17.13], [-3.95, 0.0, 17.13], [-3.95, 2.79, 17.13], [0.0, 4.19, 7.25], [0.0, 1.4, 7.25], [-5.93, 2.79, 7.25], [-5.93, 0.0, 7.25], [-5.93, 1.4, 9.23], [-5.93, 4.19, 9.23], [0.0, 0.0, 9.23], [0.0, 2.79, 9.23], [0.0, 4.19, 11.2], [0.0, 1.4, 11.2], [-5.93, 2.79, 11.2], [-5.93, 0.0, 11.2], [-5.93, 1.4, 13.18], [-5.93, 4.19, 13.18], [0.0, 0.0, 13.18], [0.0, 2.79, 13.18], [0.0, 4.19, 15.15], [0.0, 1.4, 15.15], [-5.93, 2.79, 15.15], [-5.93, 0.0, 15.15], [-5.93, 1.4, 17.13], [-5.93, 4.19, 17.13], [0.0, 0.0, 17.13], [0.0, 2.79, 17.13], [-7.74, 1.41, 31.05], [-4.09, 4.2, 31.04], [-4.98, 1.4, 31.15], [-6.85, 4.2, 31.15], [-2.94, 1.4, 29.45], [-0.99, 4.2, 29.45], [-5.91, 2.8, 28.84], [-5.91, 0.01, 28.83], [-3.5, 4.2, 28.44], [-0.43, 1.4, 28.44], [-4.37, 1.41, 26.94], [-7.46, 4.19, 26.94], [-1.96, 2.8, 26.54], [-1.96, 0.01, 26.54], [-4.92, 4.2, 25.99], [-6.91, 1.4, 25.99], [-3.93, 1.42, 24.25], [-7.9, 4.19, 24.25], [-1.09, 1.39, 24.25], [-2.84, 4.21, 24.25], [-6.94, 1.39, 22.52], [-4.88, 4.22, 22.5], [-1.96, 2.8, 21.94], [-1.96, 0.01, 21.97], [-7.38, 4.18, 21.63], [-4.44, 1.43, 21.62], [-0.39, 1.38, 19.98], [-3.52, 4.23, 19.96], [-5.91, 2.8, 19.45], [-5.91, 0.01, 19.57], [-0.86, 4.22, 19.32], [-3.05, 1.39, 19.32]], "relaxed_positions_A": [[-3.95, 4.19, 7.25], [-3.95, 1.4, 7.25], [-1.98, 2.79, 7.25], [-1.98, 0.0, 7.25], [-1.98, 1.4, 9.23], [-1.98, 4.19, 9.23], [-3.95, 0.0, 9.23], [-3.95, 2.79, 9.23], [-3.95, 4.19, 11.2], [-3.95, 1.4, 11.2], [-1.98, 2.79, 11.2], [-1.98, 0.0, 11.2], [-1.98, 1.39, 13.15], [-1.97, 4.2, 13.15], [-3.96, 0.0, 13.18], [-3.95, 2.79, 13.17], [-3.96, 4.19, 15.13], [-3.95, 1.38, 15.14], [-1.98, 2.8, 15.1], [-1.98, -0.0, 15.14], [-1.99, 1.41, 16.99], [-1.96, 4.17, 17.0], [-3.96, -0.1, 17.24], [-3.99, 2.83, 17.08], [0.0, 4.19, 7.25], [0.0, 1.4, 7.25], [-5.93, 2.79, 7.25], [-5.93, 0.0, 7.25], [-5.93, 1.4, 9.23], [-5.93, 4.19, 9.23], [0.0, 0.0, 9.23], [0.0, 2.79, 9.23], [0.0, 4.19, 11.2], [0.0, 1.4, 11.2], [-5.93, 2.79, 11.2], [-5.93, 0.0, 11.2], [-5.93, 1.39, 13.17], [-5.92, 4.19, 13.17], [0.0, -0.0, 13.18], [0.0, 2.8, 13.17], [0.0, 4.21, 15.14], [0.01, 1.39, 15.12], [-5.93, 2.79, 15.16], [-5.93, 0.0, 15.17], [-5.86, 1.39, 17.11], [-5.99, 4.2, 17.12], [0.01, 0.1, 17.23], [0.04, 2.75, 17.08], [-7.74, 1.4, 31.07], [-4.09, 4.2, 31.06], [-4.98, 1.4, 31.17], [-6.84, 4.2, 31.16], [-2.94, 1.4, 29.47], [-0.98, 4.2, 29.47], [-5.91, 2.8, 28.86], [-5.91, 0.0, 28.85], [-3.5, 4.19, 28.46], [-0.42, 1.4, 28.46], [-4.36, 1.41, 26.96], [-7.45, 4.19, 26.96], [-1.96, 2.8, 26.55], [-1.96, 0.0, 26.56], [-4.91, 4.2, 26.01], [-6.91, 1.39, 26.01], [-3.92, 1.41, 24.27], [-7.9, 4.18, 24.27], [-1.08, 1.39, 24.27], [-2.84, 4.21, 24.27], [-6.92, 1.39, 22.56], [-4.9, 4.21, 22.55], [-1.96, 2.8, 21.97], [-1.96, 0.01, 21.97], [-7.39, 4.19, 21.62], [-4.42, 1.41, 21.61], [-0.39, 1.37, 20.05], [-3.52, 4.23, 20.04], [-5.91, 2.8, 19.46], [-5.91, 0.0, 19.53], [-0.89, 4.16, 19.29], [-3.02, 1.44, 19.28]], "largest_force_eV_per_A": 0.075}, "run_times": ["structure search with the learned potential PET-MAD and D3 (80 atoms): 196 s on 16 vCPUs (AMD EPYC).", "r²SCAN+rVV10 relaxation of a slab in our DFT code, 7 runs (32 to 80 atoms): 62 to 3,042 s each on 16 vCPUs (AMD EPYC).", "r²SCAN+rVV10 single point of a slab in our DFT code, 7 runs (32 to 80 atoms): 33 to 1,854 s each on 16 vCPUs (AMD EPYC, Intel Xeon)."]}